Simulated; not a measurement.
{"formula": "Li3PaU2S6", "space_group": "C2/m", "property": "plasma frequency and Fermi velocity", "method": {"name": "r²SCAN", "program": "The DFT code and BoltzTraP2 26.3.1", "known_error": "In our tests on 28 metals, its plasma frequencies missed the measured ones by 13% in the median and were mostly too high, most of all in the magnets Fe and FeSn, at 1.7 and 2.6 times the measured."}, "notes": ["BoltzTraP2 interpolated the bands from 330 irreducible k-points. The sums over the Fermi surface are at 300 K, without spin–orbit coupling. The plasma frequency is Drude's, unscreened. All electrons are taken to have one mean free path λ, which isn't calculated. Correlations that make electrons heavier are left out.", "In reality an actinide's 5f bands are much changed by spin–orbit coupling and by correlation, which are left out, so these figures are only a rough guide wherever those bands reach the Fermi level.", "These are the figures of the magnetic order that is given, and can change much with that order.", "The remaining notes are on the crystal's structure and ground state.", "Few compounds of Pa have been made, so a missing competing phase is likelier than usual.", "A partly filled 5f shell has several states in r²SCAN, and a calculation can end in one that is up to 0.1 eV per atom above the lowest, with another gap and another ranking of the magnetic orders.", "The ground state's moments on protactinium and uranium are the spins alone, without the orbital moments that spin–orbit coupling brings. The real moments on protactinium and uranium, and their order, may be quite different, or they may vanish.", "r²SCAN puts the filled 5f levels of protactinium and uranium too high and the empty ones too low, which can close a gap.", "r²SCAN can give a metal moments that are too large, or that the real one lacks, and can choose the wrong order."], "caution": "Some of these results are doubtful; see the notes after them.", "structure": {"cell": {"a": 6.709, "b": 11.63, "c": 6.751, "beta": 109.38}, "sites": [["Li", "2a", 0, 0, 0], ["Li", "4g", 0, 0.3329, 0], ["Pa", "2d", 0, 0.5, 0.5], ["U", "4h", 0, 0.1669, 0.5], ["S", "4i", 0.2578, 0, 0.7587], ["S", "8j", 0.249, 0.1641, 0.2395]], "relaxed_in": "r²SCAN", "starting_structure": "a calculated one from the Alexandria database"}, "values": {"plasma_frequency_eV": 1.25, "rms_fermi_velocity_1e5_m_per_s": 2.27, "resistivity_times_mean_free_path_1e-16_ohm_m2": 72.9, "lowest_plasma_frequency_eV": 0.19, "highest_plasma_frequency_eV": 1.53, "resistivity_times_mean_free_path_along_best_axis_1e-16_ohm_m2": 49.0, "resistivity_times_mean_free_path_along_worst_axis_1e-16_ohm_m2": null}, "ground_state": {"method": "r²SCAN", "program": "dft", "energy_above_hull_meV_per_atom": 41, "magnetic_order": "antiferromagnetic"}, "notes_on_the_results": {"notes": ["The plasma frequency is 1.53 eV along a, 1.53 along b and 0.19 normal to the ab plane, with a root mean square of 1.25. On their own k-mesh, these sums have 0.24 states per eV and atom at the Fermi level.", "The resistivity times λ is 49.0 × 10⁻¹⁶ Ω m² along a, 49.1 along b and 2700 normal to the ab plane, with a harmonic mean of 72.9. A product of over 999 isn't given as a value, since it is only rough, and the k-mesh's noise can make it far too low.", "A plasma frequency under 0.2 eV may be mostly the k-mesh's noise."]}, "run_times": {"this_property": ["r²SCAN single point with band energies, 5 runs (24 atoms, 225 k-points, spin-polarised): from 2.1 min (bands at 47 k-points) to 4.7 min (bands at 320 k-points) on 16 vCPUs, summing to 20 min.", "BoltzTraP2, band interpolation and Boltzmann transport, 3 runs (24 atoms, 18 bands): from 4 s (130 irreducible k-points) to 8 s (330 irreducible k-points) on 4 vCPUs (AMD EPYC), summing to 17 s.", "Together these used 5.2 vCPU-hours."]}}